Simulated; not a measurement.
{"formula": "FeB2", "space_group": "Pmmn", "property": "optical response and colour of a metal", "method": {"name": "r²SCAN", "program": "dft", "known_error": "In our tests on 21 metals, its reflectance near 633 nm missed the measured one by 4 percentage points in the median, but by 19 to 28 in copper, TiN and AuAl₂, and in an earlier test by 38 in VN."}, "notes": ["The spectrum is that of independent particles, without local fields or spin–orbit coupling. The free electrons' damping isn't calculated, but taken as 0.1 eV. The transitions between bands are smeared by 0.1 eV, and their lifetimes, which would smooth peaks and dips, are left out.", "A reflectance is a flat surface's at normal incidence, and the colour is that of its mirror reflection in daylight. They and ε are means over polarisations. The film is free-standing and has that mean ε, and the sunlight is AM1.5G. The sphere is far smaller than the wavelength, and a value for a range is a mean over photon energy. The dip is the lowest clear local minimum from 390 to 750 nm, and its place is only rough.", "These are the figures of the magnetic order that is given, and can change much with that order. The plasma energy and colour can be far off if the moments are false.", "The lowest plasmon is taken as the first energy at which ε₁ rises through zero with an ε₂ under 2, or under 5 if that zero is sharp. The strongest peak of energy loss can lie far higher. Over 8 eV ε₁ often grazes zero, so the plasmon can be many eV wide, and another zero could have counted. Its energy hasn't been tested against measurement.", "The remaining notes are on the crystal's structure and ground state.", "r²SCAN puts the magnetic metals Cr, Fe and Co too low in energy beside many of their compounds, so one that has been made can seem unstable, most of all where that element is among its competing phases."], "caution": "The crystal's structure or ground state is in some doubt; see the notes after the results.", "values": {"unscreened_plasma_energy_of_free_electrons_eV": 2.24, "least_unscreened_plasma_energy_over_polarisations_eV": 1.77, "polarisation_of_plasmon_and_onset": "along b", "lowest_plasmon_eV": 10.03, "interband_onset_eV": null, "reflectance_percent": {"450 nm": 44, "550 nm": 40, "633 nm": 43, "650 nm": 43}, "permittivity_at_633_nm": {"ε1": 8.2, "ε2": 15}, "dip_in_reflectance": {"wavelength_nm": 510, "reflectance_percent": 39}, "interband_ε2": {"0.5 eV": 29, "0.75 eV": 35, "1 eV": 28, "1.25 eV": 21, "1.5 eV": 19, "2 eV": 15, "3 eV": 17, "5 eV": 11}, "colour_CIELAB": {"L*": 70, "a*": 4, "b*": -3, "C*": 5}, "sunlight_absorbed_by_an_opaque_piece_percent": 53, "daylight_through_a_10_nm_film_percent": 31, "width_of_hyperbolic_range_eV": 0.0, "absorption_of_a_small_sphere_in_water_um2_per_um3": {"400 to 700 nm": 9.7, "700 to 1350 nm": 5.4}, "mean_interband_ε2_from_800_to_2500_nm": 27}, "structure": {"origin_choice": 2, "cell": {"a": 2.799, "b": 4.355, "c": 3.737}, "sites": [["Fe", "2a", 0.25, 0.25, 0.1511], ["B", "4e", 0.25, 0.0439, 0.6426]], "relaxed_in": "r²SCAN", "starting_structure": "a calculated one from the Alexandria database"}, "ground_state": {"method": "r²SCAN", "program": "dft", "energy_above_hull_meV_per_atom": 65, "magnetic_order": "antiferromagnetic"}, "notes_on_the_results": {"notes": ["The free electrons' plasma energy is 2.24 eV (2.1 along a, 2.7 along b and 1.8 along c). The plasmon is given for light polarised along b, where the crystal conducts best. That polarisation's ε₁ first rises through zero at 0.48 eV, but with an ε₂ of 27 that is too damped to count as a plasmon. The lowest zero that is sharp, or has little loss, is the plasmon at 10.03 eV.", "Up to 8 eV, the mean ε₂ of the transitions between bands has local peaks of 36 at 0.8 eV and 19 at 2.9 eV. For light polarised along b, the ε₂ of the transitions between bands is already over 1 at 0.3 eV, the lowest energy that is looked at, so no onset is given. A clear window, in which it stays under 1 just above the plasmon, is looked for only where the plasmon lies under 5 eV.", "At 633 nm, by axis, ε is 4.1 + 15i along a, 7.3 + 8.5i along b and 13 + 22i along c. Depending on the polarisation, it reflects 45% along a, 34% along b and 50% along c, a contrast of 16 points.", "The absorption of a small sphere of it in water has no strong, clear peak between 0.5 and 5 eV, but rises to 41 μm² per μm³ by 5 eV. The sphere's plasmon needs ε₁ near −3.5 and a small ε₂.", "From 3.74 eV to 6.65 eV, ε₁ is negative for one polarisation and positive for another, and that is the widest of several such stretches. But to count as hyperbolic it has to be larger in size than ε₂ in both, and no such range is 0.05 eV wide. Within that stretch it comes nearest at 5.14 eV, where ε is 3.7 + 8.9i along a, −0.69 + 13i along b and −4.2 + 10i along c.", "The remaining notes are on the crystal's structure and ground state.", "Another structure of this formula, one from the Materials Project in space group Pnma, lies 25 meV per atom below the crystal.", "DFT often gives a metal weak moments that the real one lacks, so this one's may not be real."]}, "run_times": {"this_property": ["r²SCAN single point with independent-particle optics (12 atoms, 960 k-points, 55 empty bands, spin-polarised): 7.0 min on 16 vCPUs (AMD EPYC)."]}}